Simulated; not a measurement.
{"formula": "Cu3FeS4", "space_group": "I-42m", "property": "plasma frequency and Fermi velocity", "method": {"name": "r²SCAN", "program": "The DFT code and BoltzTraP2 26.3.1", "known_error": "In our tests on 28 metals, its plasma frequencies missed the measured ones by 13% in the median and were mostly too high, most of all in the magnets Fe and FeSn, at 1.7 and 2.6 times the measured."}, "notes": ["BoltzTraP2 interpolated the bands from 2266 irreducible k-points. The sums over the Fermi surface are at 300 K, without spin–orbit coupling. The plasma frequency is Drude's, unscreened. All electrons are taken to have one mean free path λ, which isn't calculated. Correlations that make electrons heavier are left out.", "These are the figures of the magnetic order that is given, and can change much with that order.", "The remaining notes are on the crystal's structure and ground state.", "Without a U, r²SCAN can turn an insulating sulfide or selenide with moments into a metal, as r²SCAN did GaV₄S₈ in our tests, though most such metals had no gap in HSE06 either.", "r²SCAN can give a metal moments that are too large, or that the real one lacks, and can choose the wrong order."], "structure": {"cell": {"a": 5.217, "c": 10.362}, "sites": [["Cu", "2a", 0, 0, 0], ["Cu", "4d", 0, 0.5, 0.25], ["Fe", "2b", 0, 0, 0.5], ["S", "8i", 0.2477, 0.2477, 0.3758]], "relaxed_in": "r²SCAN", "starting_structure": "a calculated one from the Materials Project"}, "values": {"plasma_frequency_eV": 3.44, "rms_fermi_velocity_1e5_m_per_s": 4.16, "resistivity_times_mean_free_path_1e-16_ohm_m2": 19.7, "lowest_plasma_frequency_eV": 3.38, "highest_plasma_frequency_eV": 3.55, "resistivity_times_mean_free_path_along_best_axis_1e-16_ohm_m2": 19.4, "resistivity_times_mean_free_path_along_worst_axis_1e-16_ohm_m2": 19.8, "spin_polarisation_of_current_percent": 98}, "ground_state": {"method": "r²SCAN", "program": "dft", "energy_above_hull_meV_per_atom": 5, "magnetic_order": "ferromagnetic"}, "notes_on_the_results": {"notes": ["The plasma frequency is 3.38 eV in the ab plane and 3.55 along c, with a root mean square of 3.44.", "The resistivity times λ is 19.8 × 10⁻¹⁶ Ω m² in the ab plane and 19.4 along c, with a harmonic mean of 19.7.", "The mean plasma frequency is 3.43 eV for the majority spin and 0.32 eV for the minority spin, which add in squares. In these sums the two spins have 0.41 and 0.05 states per eV and atom, with root-mean-square velocities of 4.39 and 1.19 × 10⁵ m/s. With one relaxation time, the current's spin polarisation is 98%, in favour of the majority spin."]}, "run_times": {"this_property": ["r²SCAN single point with band energies, 13 runs (8 atoms, 600 k-points, spin-polarised): from 27 s (bands at 320 k-points) to 1.9 min (bands at 566 k-points) on 16 vCPUs, summing to 14 min.", "BoltzTraP2, band interpolation and Boltzmann transport, 5 runs (8 atoms): from 8 s (9 bands, 66 irreducible k-points) to 53 s (10 bands, 2,266 irreducible k-points) on 4 vCPUs (AMD EPYC), summing to 90 s.", "Together these used 3.8 vCPU-hours."]}}